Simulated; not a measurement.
{"formula": "Y3Ag2Au", "space_group": "P4/mmm", "property": "surface energy and work function", "of": {"face": "(0 0 1)", "terminations": ["Y, with Ag at 1.80 Å beneath it as cut", "Ag, with Y at 1.86 Å beneath it as cut"]}, "method": {"name": "r²SCAN on a slab", "program": "dft", "known_error": "In our r²SCAN tests, work functions were 0.2 eV too low on average and up to 0.7 (37 faces of 16 crystals), and five elements' mean surface energies within 21% of measurement; compounds' are untested."}, "notes": ["The surface stress is rough: in our test on one face of a metal, it went from 0.8 to 1.9 N/m with the mesh and the thickness.", "The cut breaks 30.7 Y–Ag (3.13 Å), 7.7 Ag–Ag (3.61 Å) and 7.7 Y–Y (3.66 Å) bonds per nm², for the two new faces together.", "The slab's two sides differ, so its energy and stress are their means, and any pair of numbers is in the order of the terminations.", "The slab is bare and stoichiometric. A learned potential (PET-OMat) chose its cut and starting positions, from which r²SCAN relaxed it, with its middle held. A reconstruction may have been missed, and no other thickness was tried.", "The values leave out spin–orbit coupling."], "caution": "The crystal's structure or ground state is in some doubt; see the notes after the results.", "structure": {"cell": {"a": 3.611, "c": 10.832}, "sites": [["Y", "1a", 0, 0, 0], ["Y", "2g", 0, 0, 0.3378], ["Ag", "2h", 0.5, 0.5, 0.1666], ["Au", "1d", 0.5, 0.5, 0.5]], "relaxed_in": "r²SCAN", "starting_structure": "a calculated one from the Alexandria database", "slab": {"atoms": 6, "thickness_A": 10.8, "surface_cell": {"a": 3.61, "b": 3.61, "gamma": 90.0}}}, "values": {"mean_surface_energy_J_per_m2": 1.31, "work_function_eV": [3.34, 4.06], "mean_tensile_surface_stress_averaged_over_directions_N_per_m": 1.1, "outer_atoms_move_out_from_slab_middle_A": [{"Y": -0.11}, {"Ag": -0.06}]}, "ground_state": {"method": "r²SCAN", "program": "dft", "energy_above_hull_meV_per_atom": 9, "magnetic_order": "none"}, "notes_on_the_results": {"notes": ["Another cut of this face gives 1.22 J/m², as the mean of its two sides.", "The remaining notes are on the crystal's structure and ground state.", "Another structure of this formula, one from Alexandria in space group P-3m1, lies 5 meV per atom below the crystal."]}, "run_times": {"this_property": ["The learned potential PET-OMat, first guess at the structure, which DFT may not use (6 atoms): 7 s on 4 vCPUs (Intel Xeon).", "The learned potential PET-OMat, screening and relaxations of candidate slabs, 3 runs (at most 112 atoms): from 27 s (1 face) to 2.4 min (14 faces) on 16 vCPUs, summing to 3.5 min.", "r²SCAN relaxation in a fixed cell, 3 runs (cell with vacuum): from 45 s (30 atoms, 30 k-points, 4 steps) to 2.7 min (48 atoms, 20 k-points, 5 steps) on 16 vCPUs, summing to 5.4 min.", "r²SCAN relaxation in a fixed cell, 2 runs (6 atoms, 100 k-points, cell with vacuum, 4 steps): 34 to 35 s each on 4 vCPUs (Intel Xeon).", "r²SCAN single point, 4 runs: from 15 s (12 atoms, 810 k-points) to 3.1 min (48 atoms, 45 k-points, cell with vacuum) on 16 vCPUs, summing to 6.2 min.", "r²SCAN single point, 5 runs (6 atoms): from 40 s (225 k-points, cell with vacuum) to 94 s (1,560 k-points) on 4 vCPUs (Intel Xeon), summing to 4.6 min.", "Together these used 4.4 vCPU-hours.", "These runs were for 5 cuts of its faces together."]}}